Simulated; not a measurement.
{"formula": "CdTe", "space_group": "F-43m", "property": "an insulator's onset of absorption, refractive index and limiting solar efficiency", "method": {"name": "an absorption spectrum, starting from the crystal as relaxed in r²SCAN+rVV10", "program": "dft", "settings": {"gap": "own", "wavelength": 589, "thickness": 500}, "run_in": "r²SCAN+rVV10", "by_quantity": ["optical gap: r²SCAN+rVV10 with independent particles and r²SCAN+rVV10's gap, where absorption reaches 1 per μm", "birefringence: r²SCAN+rVV10 with independent particles and r²SCAN+rVV10's gap, at long wavelengths; in size", "electronic permittivity: r²SCAN+rVV10 with independent particles and r²SCAN+rVV10's gap", "refractive index: r²SCAN+rVV10 with independent particles and r²SCAN+rVV10's gap, at long wavelengths"], "in_general": "Direct transitions are summed as independent particles, usually on r²SCAN's bands, and all are moved by one shift, to the chosen method's least direct gap. Excitons, local fields, phonons and spin–orbit coupling are left out. Abbe numbers are typically a quarter too high, and absorption near the edge is often only half the measured. The DFT code gives the shifted dielectric function and the gap's transitions, from few k-points, since it interpolates by k·p theory. Our own scripts work out the absorption, indices, Kane energy and a film's limiting efficiency under NREL's ASTM G173 spectrum."}, "structure": {"cell": {"a": 6.52}, "sites": [["Cd", "4a", 0, 0, 0], ["Te", "4c", 0.25, 0.25, 0.25]], "relaxed_in": "r²SCAN+rVV10", "starting_structure": "a measured one from the Crystallography Open Database"}, "values": {"photon_energy_at_which_absorption_reaches_1_per_μm_in_eV": 1.22, "height_of_the_onset_of_absorption_above_the_band_gap_in_eV": 0.05, "Kane_energy_of_the_transition_across_the_least_direct_gap_in_eV": 12.16, "spread_of_the_onset_of_absorption_between_polarisations_in_eV": 0, "absorption_coefficient_at_589_nm_in_per_μm": 5.98, "limiting_solar_efficiency_of_a_film_500_nm_thick_in_%": 30.7, "refractive_index_at_589_nm": 3.11, "refractive_index_at_589_nm_if_that_lies_below_the_direct_gap": null, "long-wave_refractive_index_by_independent_particles": 2.79, "electronic_permittivity_by_independent_particles": 7.76, "birefringence_at_589_nm": 0, "birefringence_at_589_nm_if_that_lies_below_the_direct_gap": null, "long-wave_birefringence_by_independent_particles": 0, "Abbe_number": null}, "notes_on_the_results": {"notes": ["Optical spectrum by independent particles, in the DFT code with r²SCAN+rVV10, without excitons, local fields, phonons or spin–orbit coupling. The least direct gap is the same as in r²SCAN+rVV10, 1.17 eV. That is also its band gap.", "The transition across r²SCAN+rVV10's least direct gap, at Γ, is allowed: its Kane energy 2|p|²/m is 12.16 eV, as a mean over polarisations. That is summed over the 3 transitions within about 0.03 eV of the lowest.", "Averaged over polarisations, absorption reaches 1 per μm (10⁴ cm⁻¹) at 1.22 eV, which is 0.05 eV above the band gap of 1.17 eV, and 10 per μm at 2.53 eV. At 589 nm (2.10 eV) it is 6.0 per μm.", "Up to 8 eV, the mean ε₂ has peaks of 8.5 at 3.1 eV, 19 at 4.7 eV and 9.3 at 6.1 eV.", "With the ions held, the mean permittivity is 7.76 in the static limit, for a long-wave index of 2.79. At 589 nm the refractive index is 3.11. That photon's energy lies above the direct gap, so the index there is the real part of a complex one, and can change fast with the wavelength. The index rises by 0.2680 from 656 to 486 nm, for an Abbe number of 7.9, which doesn't count, since the crystal absorbs at or near those wavelengths.", "Sunlight (AM1.5G) offers 41.2 mA/cm² above the band gap of 1.17 eV, of which a film 500 nm thick on a mirror, with no reflection at its front, absorbs 38.0. With only the radiative loss of a perfect absorber with that gap, the film's efficiency would be 30.7%."]}, "run_times": {"this_calculation": ["r²SCAN+rVV10 single point with independent-particle optics, 2 runs (2 atoms, 6×6×6 k-mesh): 5 s (1 k-point for the optics, 5 empty bands) and 7 s (13 empty bands) on 4 vCPUs (Intel Xeon)."]}}